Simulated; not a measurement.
{"property": "XPS core-level shifts at a defect", "host": "4H-SiC", "formula": "SiC", "space_group": "P6_3mc", "defect": "Pt on a site of Si", "symbol": "Pt_Si(+2)", "charge": 2, "series": ["Core-level shifts of Pt in 4H-SiC", "Core-level shifts of the host's atoms around a guest on a site of Si in 4H-SiC"], "method": "Every value is calculated by DFT, and not measured, in the plane-wave PAW program VASP 6.6.1. The cell has 160 sites, on a lattice from r²SCAN in our DFT code, with one mean-value k-point, a cutoff of 410 eV and the PAW files C, Pt and Si_GW. The start is the lowest state of this charge in an earlier search of many sites, shapes and spins, in r²SCAN and HSE06. Its relaxation is in the meta-GGA r²SCAN, as a closed shell. That state's bonds, charges and core levels are used to choose at most three atoms, within 5.5 Å of the defect. On that structure, r²SCAN, the screened hybrid HSE06 and the GGA PBEsol give each one's binding energy as the difference of two total energies (ΔSCF), without and with a whole core hole. Its electron leaves the cell, the valence electrons relax, and the atoms and the other core electrons are held. The hole has no spin, and there is no spin–orbit coupling. Such an energy holds a constant of the PAW file, so only its shift is given, from a reference in the same supercell. Our own code aligns each cell with the perfect one by its far atoms' core levels, and takes out the potential of a charged defect's images, as Kumagai and Oba's point charges (Phys. Rev. B 89, 195205) in the crystal's calculated static permittivity. Bader charges are from critic2, with the smooth valence density summed in the whole density's basins, so they can differ from all-electron ones. The warm-ups start from neutral atoms' density, which in a charged cell draws a harmless warning from VASP's mixer (BRMIX).", "definitions": "A positive shift is to a higher binding energy. It's that between two peaks of one sample, with one Fermi level, in the limit of few defects. A defect that moves the Fermi level also moves all the peaks together, which isn't counted. A charged defect's own potential is counted, with no screening by free carriers or by a nearby defect of the other sign. The initial-state part is from the Kohn–Sham core level in the ground state, and the screening part is the rest, which is negative where the electrons screen the hole better than at the reference. The final state is the one that an SCF with a closed shell reached, and there are no satellites, widths or intensities. Few atoms lie beside a dilute defect, so a shift doesn't show that its peak could be seen. A small v is a vacancy.", "lab_check": "This method missed its lab check, whose mark was a mean miss of 25%. On 36 shifts of a host's atom with one or two known bonds changed, r²SCAN's mean miss was 0.63 eV, or 56% of the measured shifts' mean size (59% in HSE06 and 52% in PBEsol). Of the 34 that were measured at 0.3 eV or more, it gave 33 the right sign and 1 almost no shift, but it gave the smaller shift of Si–H in silicon the wrong sign. All are lines of O, C, Si, Ge or As, so no metal's line was checked, and none was measured at a lone defect in a bulk crystal. They are of the same bond at a surface, at an interface or in a film, where its strain, screening and charge differ. Our shift was too large in 13 of the 14 where our defect was charged (mostly O–H), and too small in 15 of the 22 where it was neutral. On 6 shifts between two forms of a guest, mostly in heavily doped or implanted samples, r²SCAN's mean miss was 2.55 eV (89%), with every sign right. Most of that miss is from two shifts in SiO₂ between forms of opposite charge, which it made about 2.5 times too large.", "known_error": "In our tests in r²SCAN, a cell about twice as large moved 35 shifts at 16 charged defects by a mean 0.02 eV (1.5% of their mean size) and at most 0.08, and 12 shifts at 6 neutral ones by a mean 0.04 eV (6%) and at most 0.15, at a deep defect in silicon. A cutoff of 600 eV with harder PAW files for the light elements moved 20 shifts by a mean 0.01 eV (0.7%). Like atoms' core levels in the perfect cells differ by up to 0.04 eV, and mostly by under 0.01, so a shift of under 0.1 eV means little. Searching 47 defects again, with three times the random moves, found a state that was over 0.1 eV lower at 5 of their 154 stable charges (3%), all in oxides.", "notes": ["In our tests on a few gas molecules, the frozen core of this PAW file for Si made Si 2p shifts about 10% larger than all-electron ΔSCF's in PySCF with bonds to F or Cl, and about 20% with bonds to O."], "lines": [{"line": "Pt 4f", "atom": "Pt1", "which": "the defect's own Pt", "neighbours_in_r²SCAN": "4 C at 2.00 to 2.03 Å", "Bader_charge_in_r²SCAN_e": 0.41, "against": "the line of Pt_i(0) in the same crystal", "note": "With the hole the far atoms feel only part of the charge that they do of a hole in the perfect crystal (54% in PBEsol). So some charge may have fallen towards that hole, or another final state may lie close by, and this shift is less sure.", "shift_eV": {"r²SCAN": 2.41, "HSE06": 2.76, "PBEsol": 2.11}, "agreement_between_methods": "The three methods agree on the sign. They span 0.65 eV, or 27% of their mean size.", "parts_in_r²SCAN_eV": {"initial_state": 3.05, "screening": -0.64}, "alignment_and_images_included_in_r²SCAN_eV": 0.54, "reference_sites_in_r²SCAN": [{"neighbours": "3 C at 2.00 to 2.22 Å and 5 Si at 2.13 to 2.59 Å", "Bader_charge_e": -0.99}]}, {"line": "C 1s", "atom": "C2", "which": "the C whose bonds the defect changes most, or one of several such, which is on or near a site of its own, 2.0 Å from the nearest part of the defect", "neighbours_in_r²SCAN": "3 Si at 1.91 to 1.92 Å and 1 Pt at 2.00 Å", "Bader_charge_in_r²SCAN_e": -1.93, "against": "the line of C on the same kind of site in the perfect crystal", "note": "With the hole the lowest empty level lies only 0.18 eV in PBEsol above the highest filled one, at this k-point, and the far atoms feel only part of the charge that they do of a hole in the perfect crystal (55% in PBEsol). So some charge may have fallen towards that hole, or another final state may lie close by, and this shift is less sure.", "shift_eV": {"r²SCAN": 1.73, "HSE06": 1.93, "PBEsol": 1.62}, "shift_from_the_mean_line_of_all_its_sites_eV": {"r²SCAN": 1.75, "HSE06": 1.95, "PBEsol": 1.64}, "agreement_between_methods": "The three methods agree on the sign. They span 0.31 eV, or 18% of their mean size.", "parts_in_r²SCAN_eV": {"initial_state": 2.3, "screening": -0.57}, "alignment_and_images_included_in_r²SCAN_eV": 0.68, "reference_sites_in_r²SCAN": [{"share": 0.5, "neighbours": "4 Si at 1.88 to 1.90 Å", "Bader_charge_e": -2.73, "shift_from_the_mean_eV": -0.03}, {"is_this_atom's": true, "share": 0.5, "neighbours": "4 Si at 1.89 Å", "Bader_charge_e": -2.73, "shift_from_the_mean_eV": 0.03}]}, {"line": "Si 2p", "atom": "Si12", "which": "of the Si at and around the defect, the one with the largest initial-state shift, which is on or near a site of its own, 3.1 Å from the nearest part of the defect", "neighbours_in_r²SCAN": "4 C at 1.87 to 1.91 Å", "Bader_charge_in_r²SCAN_e": 2.71, "against": "the line of Si on the same kind of site in the perfect crystal", "shift_eV": {"r²SCAN": 0.76, "HSE06": 0.81, "PBEsol": 0.73}, "shift_from_the_mean_line_of_all_its_sites_eV": {"r²SCAN": 0.78, "HSE06": 0.83, "PBEsol": 0.75}, "agreement_between_methods": "The three methods agree on the sign. They span 0.08 eV, or 10% of their mean size.", "parts_in_r²SCAN_eV": {"initial_state": 0.83, "screening": -0.07}, "alignment_and_images_included_in_r²SCAN_eV": 0.65, "reference_sites_in_r²SCAN": [{"share": 0.5, "neighbours": "4 C at 1.88 to 1.89 Å", "Bader_charge_e": 2.74, "shift_from_the_mean_eV": -0.02}, {"is_this_atom's": true, "share": 0.5, "neighbours": "4 C at 1.89 to 1.90 Å", "Bader_charge_e": 2.73, "shift_from_the_mean_eV": 0.02}]}], "structure_in_r²SCAN": {"shape": "One Pt lies on a 4-fold site of Si, with 4 C at 2.00 to 2.03 Å. The site of Si that holds Pt is of kind 2 of 2, which has 4 C at 1.89 to 1.90 Å in the perfect crystal.", "largest_force_eV_per_Å": 0.01, "triplet_above_the_closed_shell_at_this_structure_and_k_point_eV": 1.14, "nearest_and_most_shifted_atoms": {"columns": "atom, x, y and z (Å from the defect's middle), Bader charge (e), and initial-state shift (eV; C 1s, Pt 4f and Si 2p) from its own site in the perfect crystal, or for one of the defect's own atoms from its reference", "rows": ["Pt1 0.000 0.000 0.000 +0.41 +3.05", "C2 -1.635 0.952 -0.649 -1.93 +2.30", "C3 0.003 -1.896 -0.649 -1.94 +2.27", "C4 1.642 0.949 -0.650 -1.94 +2.24", "C5 0.002 -0.001 2.025 -1.96 +2.20", "Si6 -1.542 0.893 -2.561 +2.73 +0.81", "Si7 1.547 0.891 -2.559 +2.74 +0.80", "Si8 0.002 -1.784 -2.561 +2.74 +0.81", "Si9 1.589 -2.694 0.050 +2.71 +0.82", "Si10 -1.584 -2.698 0.050 +2.72 +0.80", "Si11 -3.129 -0.022 0.048 +2.72 +0.82", "Si12 -1.539 2.726 0.050 +2.71 +0.83", "Si13 1.545 2.723 0.048 +2.72 +0.80", "Si14 3.131 -0.021 0.048 +2.72 +0.81", "Si15 -1.581 0.915 2.567 +2.74 +0.81", "Si16 0.001 -1.827 2.568 +2.74 +0.80"]}, "references": {"Pt_i(0)": "One Pt lies between the sites, with 3 C at 2.00 to 2.22 Å and 5 Si at 2.13 to 2.59 Å. Of the host's other atoms, these have drawn apart: Si–C from 1.88 to 3.03 Å."}, "primitive_cell_Å": ["3.0779 0.0000 0.0000", "-1.5390 2.6655 0.0000", "0.0000 0.0000 10.0772"], "supercell_matrix": [[0, 4, 0], [2, -1, -1], [-5, -2, 0]], "nearest_image_Å": 12.3}, "run_times": ["r²SCAN relaxation in VASP, with core levels and a triplet's single point, 2 runs (160 to 161 atoms): 271 to 432 s each on 16 vCPUs (AMD EPYC).", "r²SCAN relaxation of the perfect cell in VASP, with core levels and Bader charges (160 atoms): 369 s on 16 vCPUs (AMD EPYC).", "r²SCAN single point in VASP, and its Bader charges in critic2, 3 runs (160 to 161 atoms): 197 to 237 s each on 16 vCPUs (AMD EPYC, Intel Xeon).", "r²SCAN single points without a core hole and with each, in VASP, from a semilocal warm-up, 4 runs (160 to 161 atoms): 283 to 842 s each on 16 vCPUs (AMD EPYC, Intel Xeon).", "HSE06 single point without a core hole, in VASP, from a semilocal warm-up, 3 runs (160 to 161 atoms): 625 to 674 s each on 16 vCPUs (AMD EPYC).", "HSE06 single point with a core hole, in VASP, from a semilocal warm-up, 8 runs (160 to 161 atoms): 397 to 755 s each on 16 vCPUs (AMD EPYC, Intel Xeon).", "PBEsol single points without a core hole and with each, in VASP, from a semilocal warm-up, 4 runs (160 to 161 atoms): 141 to 315 s each on 16 vCPUs (AMD EPYC, Intel Xeon).", "PBEsol single point without a core hole, in VASP, from a semilocal warm-up (160 atoms): 72 s on 16 vCPUs (AMD EPYC)."]}